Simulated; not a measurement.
{"formula": "SrRh3P3", "space_group": "C2/m", "property": "electric field gradients and quadrupole couplings", "method": {"name": "r²SCAN", "program": "dft", "known_error": "In our tests on 74 crystals, 83 quadrupole couplings of various elements lay typically 10% from the measured ones, and within 25% four times in five, though small ones can be far off."}, "notes": ["The gradients are for atoms at rest. Vzz is the tensor's principal value of largest size. A coupling is the size of eQVzz/h, for the isotope's tabulated quadrupole moment Q (Stone, IAEA, INDC(NDS)-0833, 2021). A site's number counts its element's sites in the structure's order."], "structure": {"cell": {"a": 12.86, "b": 3.913, "c": 11.249, "beta": 114.39}, "sites": [["Sr", "4i", 0.1343, 0, 0.2002], ["Rh", "4i", 0.1875, 0, 0.9143], ["Rh", "4i", 0.1939, 0, 0.5379], ["Rh", "4i", 0.4395, 0, 0.2584], ["P", "4i", 0.1243, 0, 0.6888], ["P", "4i", 0.385, 0, 0.576], ["P", "4i", 0.3848, 0, 0.0337]], "relaxed_in": "r²SCAN", "starting_structure": "a calculated one from the Alexandria database"}, "values": {"sites": {"Sr": {"Vzz_1e21_V_per_m2": -2.38, "asymmetry": 0.19, "Vzz_axis": "towards a neighbouring Rh", "isotope": "87Sr", "quadrupole_coupling_size_MHz": 17.5, "highest_NQR_line_MHz": 2.91}, "Rh1": {"Vzz_1e21_V_per_m2": 4.46, "asymmetry": 0.22}, "Rh2": {"Vzz_1e21_V_per_m2": 1.11, "asymmetry": 0.73}, "Rh3": {"Vzz_1e21_V_per_m2": 5.27, "asymmetry": 0.08}, "P1": {"Vzz_1e21_V_per_m2": 5.35, "asymmetry": 0.58}, "P2": {"Vzz_1e21_V_per_m2": 4.61, "asymmetry": 0.47}, "P3": {"Vzz_1e21_V_per_m2": -2.63, "asymmetry": 0.33}}}, "ground_state": {"method": "r²SCAN", "program": "dft", "energy_above_hull_meV_per_atom": 72, "magnetic_order": "none"}, "notes_on_the_results": {"notes": ["At Rh1, Rh2, Rh3, P1, P2 and P3, a coarser mesh of k-points may change the gradient by up to a quarter, or by 0.04 × 10²¹ V/m² where it is small."]}, "run_times": {"this_property": ["r²SCAN single point with electric field gradients, 2 runs (14 atoms): 32 s (392 k-points) and 47 s (800 k-points) on 16 vCPUs (Intel Xeon)."]}}